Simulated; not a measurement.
{"formula": "Cu2CdGeS4", "space_group": "I-42m", "property": "Seebeck coefficient against doping and temperature", "of": {"carriers": "electrons"}, "method": {"name": "Boltzmann equation at a constant relaxation time, on r²SCAN's bands with spin–orbit coupling", "program": "The DFT code and BoltzTraP2 26.3.1", "known_error": "In our tests on 18 doped crystals with gaps under 1 eV in r²SCAN, it missed 76 measured coefficients by 24 μV/K in the median, and nine in ten by under 100."}, "notes": ["BoltzTraP2 interpolated the bands from 172 k-points that symmetry leaves distinct, and misses further points near the edges by about 2 meV.", "Each mass is that of one parabolic band with as many electrons and the same conductivity or Seebeck coefficient. Those are of the electrons alone, and count the undoped crystal's own among them.", "The values without an axis are for grains of all orientations side by side.", "While one sign of carrier conducts, the coefficient depends on how the relaxation time changes with energy, and not on its length. The second set of values has scattering in proportion to the density of states, which in doped crystals missed measurements by more, nearly always falling short, and sometimes had the wrong sign.", "Doping only moves the Fermi level in the static crystal's bands, which is crude at 10²¹ per cm³. Phonon drag and polarons are left out, and whether the crystal can be so doped or so heated isn't calculated.", "The remaining notes are on the crystal's structure and ground state.", "r²SCAN puts Cu's and Ag's filled d levels too high, so such a compound's gap is typically 0.6 to 1.1 eV too narrow, and can close."], "caution": "Some of these results are doubtful; see the notes after them.", "values": {"net_doping_per_cm3": [1e+18, 1e+19, 1e+20, 1e+21], "seebeck_coefficient_microvolt_per_K": {"300 K": [-252, -95, -29, null], "600 K": [-347, -167, -66, null], "900 K": [-350, -226, -108, null]}, "seebeck_coefficient_with_scattering_by_density_of_states_microvolt_per_K": {"300 K": [-196, -53, -1, null], "600 K": [-282, -107, 0, null], "900 K": [-318, -151, -13, null]}, "seebeck_coefficient_by_axis_microvolt_per_K": {"a": {"300 K": [-252, -95, -30, null], "600 K": [-347, -168, -68, null], "900 K": [-348, -228, -112, null]}, "c": {"300 K": [-251, -94, -29, null], "600 K": [-346, -166, -63, null], "900 K": [-354, -223, -99, null]}}, "conductivity_over_relaxation_time_1e18_per_ohm_m_s": {"300 K": [0.17, 1.5, 9.8, null], "600 K": [0.15, 1.4, 9.4, null], "900 K": [0.17, 1.2, 8.7, null]}, "conductivity_over_relaxation_time_by_axis_1e18_per_ohm_m_s": {"a": {"300 K": [0.16, 1.5, 9.4, null], "600 K": [0.14, 1.3, 9.1, null], "900 K": [0.16, 1.2, 8.5, null]}, "c": {"300 K": [0.19, 1.7, 10, null], "600 K": [0.17, 1.5, 10, null], "900 K": [0.18, 1.3, 9.1, null]}}, "undoped_seebeck_coefficient_microvolt_per_K": {"600 K": -420, "900 K": -268}, "undoped_seebeck_coefficient_with_scattering_by_density_of_states_microvolt_per_K": {"600 K": -598, "900 K": -382}, "undoped_seebeck_coefficient_by_axis_microvolt_per_K": {"a": {"600 K": -407, "900 K": -255}, "c": {"600 K": -444, "900 K": -293}}, "undoped_conductivity_over_relaxation_time_1e18_per_ohm_m_s": {"600 K": 0.0042, "900 K": 0.088}, "undoped_conductivity_over_relaxation_time_by_axis_1e18_per_ohm_m_s": {"a": {"600 K": 0.004, "900 K": 0.085}, "c": {"600 K": 0.0045, "900 K": 0.093}}, "undoped_carriers_of_each_sign_per_cm3": {"600 K": 2.4e+16, "900 K": 5.7e+17}, "fermi_level_above_the_conduction_band_bottom_eV": {"300 K": [0.0, 0.1, 0.37, null], "600 K": [-0.08, 0.07, 0.35, null], "900 K": [-0.16, 0.02, 0.31, null]}, "conductivity_mass_in_electron_masses": {"300 K": [0.16, 0.18, 0.29, null], "600 K": [0.19, 0.2, 0.3, null], "900 K": [0.22, 0.23, 0.32, null]}, "seebeck_mass_in_electron_masses": {"300 K": [0.15, 0.16, 0.21, null], "600 K": [0.16, 0.17, 0.24, null], "900 K": [0.18, 0.19, 0.28, null]}, "highest_power_factor_over_relaxation_time_1e10_W_per_m_K2_s": {"300 K": 2.0, "600 K": 7.9, "900 K": 17}, "doping_at_that_power_factor_per_cm3": {"300 K": 2e+20, "600 K": 3e+20, "900 K": 3e+20}, "seebeck_coefficient_at_that_power_factor_microvolt_per_K": {"300 K": -35, "600 K": -67, "900 K": -92}, "with_a_coefficient_of_at_least_100_microvolt_per_K": {"highest_power_factor_over_relaxation_time_1e10_W_per_m_K2_s": {"300 K": 1.5, "600 K": 4.0, "900 K": 12}, "doping_at_that_power_factor_per_cm3": {"300 K": 5e+18, "600 K": 2e+19, "900 K": 2e+20}, "seebeck_coefficient_at_that_power_factor_microvolt_per_K": {"300 K": -134, "600 K": -131, "900 K": -100}}, "gap_of_these_bands_eV": 0.74}, "structure": {"cell": {"a": 5.495, "c": 10.474}, "sites": [["Cu", "4d", 0, 0.5, 0.25], ["Cd", "2a", 0, 0, 0], ["Ge", "2b", 0, 0, 0.5], ["S", "8i", 0.2267, 0.2267, 0.3663]], "relaxed_in": "r²SCAN", "starting_structure": "a calculated one from the Alexandria database"}, "ground_state": {"method": "r²SCAN", "program": "dft", "energy_above_hull_meV_per_atom": 0, "magnetic_order": "none"}, "notes_on_the_results": {"notes": ["The undoped crystal's own electrons and holes change the coefficient by 10 μV/K or more up to 10¹⁸ per cm³ at 900 K, and the second set's often at heavier doping and lower temperature too. Those values hang on the gap, and on giving electrons and holes the same relaxation time. r²SCAN usually makes a gap too narrow. HSE06 gives these bands a gap of 1.60 eV.", "The bands have a gap of 0.74 eV, against a gap of 0.76 eV without spin–orbit coupling.", "Within 0.3 eV of their bottom, the conduction bands have minima at Γ (one valley).", "The undoped values hang on the gap, and the coefficient above all on the assumption that electrons and holes have the same relaxation time. At 600 K they hold only for a perfect crystal, since a real one's defects can outnumber so few carriers. At 300 K the gap is too wide for the sums to give them.", "A null Seebeck coefficient at one doping is where the Fermi level would lie over 0.5 eV beyond the gap, which wasn't calculated.", "The highest power factor is sought among the dopings of 10¹⁷ to 10²¹ per cm³ that give the coefficient the carriers' own sign, and leave the Fermi level within 0.5 eV of the gap. At 300, 600 and 900 K it is still rising at one of those limits. At 300, 600 and 900 K its coefficient is under 100 μV/K in size, so the carriers' own conduction of heat would leave a poor thermoelectric."]}, "run_times": {"this_property": ["r²SCAN+SOC single point with band energies, 4 runs (8 atoms, 147 k-points): from 9 s (bands at 12 k-points) to 22 s (bands at 82 k-points) on 16 vCPUs (AMD EPYC), summing to 63 s.", "BoltzTraP2, band interpolation and Boltzmann transport (8 atoms, 12 bands, 172 irreducible k-points): 12 s on 4 vCPUs (AMD EPYC).", "BoltzTraP2, band interpolation and search for valleys (8 atoms, 12 bands, 172 irreducible k-points): 12 s on 4 vCPUs (AMD EPYC).", "Together these used 18 vCPU-minutes."]}}